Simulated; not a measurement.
{"property": "capture of carriers at a defect's level", "host": "monoclinic HfO₂", "formula": "HfO2", "space_group": "P2_1/c", "defect": "an interstitial Mo", "symbol": "Mo_i", "level": "(+2/+1)", "series": ["Capture at the levels of Mo_i in monoclinic HfO₂", "Capture at the (+2/+1) level of Mo_i in monoclinic HfO₂, alone and with a neighbouring defect", "Capture at the (+2/+1) level of interstitials in monoclinic HfO₂", "Capture at the (+2/+1) level of interstitial Mo, in several hosts"], "method": "Every value is calculated by DFT, and not measured, in our plane-wave PAW DFT code. Each is under its method's name: the screened hybrid HSE06; DD-r²SCAN, which is r²SCAN with a share of 1/ε∞ = 0.22 of unscreened exact exchange; the middle-range hybrid HISS; or plain r²SCAN, whose gap is too narrow. The cell has 144 sites, on r²SCAN's lattice, with one mean-value k-point and smooth cutoffs centred on 510 eV (HSE06 and HISS) and 540 eV (DD-r²SCAN and r²SCAN). Each charge's start came from a search of many sites, shapes and spins in r²SCAN and HSE06. HSE06 relaxed those starts. To find two states that a downhill path joins, one charge's structure is then given the other charge and relaxed. Each method relaxed both states at those spins, and followed each along the line through the minima, with closed shells kept unpolarised. Lower electronic states were searched for at both minima's structures, and not at the other points. The points take a looser SCF tolerance than the default, which moved a test's energy by under 0.2 meV. Where the carrier leaves its orbital on the defect, the difference of the two curves is extended as a straight line. Levels have Kumagai and Oba's correction (Phys. Rev. B 89, 195205), and count from that method's own band edges. The ions beyond the cell are added, as a second vibration that a point charge displaces, to the relaxation energies, Huang–Rhys factors, light, barriers and cross-sections. Cross-sections follow Alkauskas, Yan and Van de Walle (Phys. Rev. B 90, 075202), on each method's anharmonic curves. All take HSE06's electron–phonon coupling with the bands within 26 meV of the edge, uncorrected for the cell's charge, and a point charge's Sommerfeld factor at HSE06's harmonic mean mass. That analysis is by our own code. There is no spin–orbit coupling, dispersion term, vibrational entropy or narrowing of the gap by vibrations.", "lab_check": {"result": "This kind missed most of the marks that were set before it was compared with measurements. Only its levels passed. The figures are HSE06's, mostly for Si, Ge and GaN, and no gate oxide or silicon nitride was checked.", "levels": "Passed in HSE06 and DD-r²SCAN, and missed in the other two. 55 of 57 were found, and missed by 0.13 eV on average (10% of the gap), and by up to 0.67. DD-r²SCAN's missed by 0.13, HISS's by 0.18 and r²SCAN's by 0.28. Differences within a host missed by 0.14 eV, which is 90% of their mean size, though those over 0.2 eV had the right sign in 93% of pairs. The only three in oxides (Ga₂O₃ and ZnO) were all about 0.4 eV too shallow (34 to 71% of their depth). HSE06's gaps of GaN and AlN are 8% too narrow, and the other hybrids' 5 to 16% too wide. Oxides' gaps may be further off.", "relaxation_energies": "Missed. 20 were too large by 0.17 eV on average (53% of the measured mean), as an offset and not a factor, and the other hybrids' were larger still. In GaN about 0.07 eV of that comes from how the measured ones are defined. Changes within a host were good to 28%, and those over 0.1 eV had the right sign in 96% of pairs. Ten phonon energies were 37% too low, largely as they leave out the ions beyond the cell.", "light": "Missed. All 16 energies were too low, by 0.45 eV on average (17%; DD-r²SCAN's missed by 12% and HISS's by 11%) and by up to 1.3 in ZnO, though changes over 0.2 eV within a host all had the right sign. Ten widths in GaN were within 11% on average, but their order was unreliable.", "cross_sections": "Missed badly. 30 of 44 got a value. The 16 that release under three times their relaxation energy were off by a median factor of 10, and by up to 10⁵. The other 14 were off by a median factor of about 6,000, and by up to 10¹⁰ or more, nearly all too low, as were all 7 at attractive centres.", "barriers": "Missed. The cross-sections' own had a value for only 11, which missed by 0.02 eV on average, or as much as their size. Of the 16 classical barriers on the curves, 8 were under 0.1 eV, and the rest were 0.12 to 2.3 eV. So a high barrier or a small cross-section here doesn't show that the real capture is slow."}, "known_error": "A random sample, of 69 levels of 25 defects, was repeated in HSE06 in a cell about twice as large, at one k-point. In gaps over 2 eV the levels moved by 0.3% of the gap on average, the relaxation energies by 1.5% of their mean and the barriers by 5% of theirs. In narrower gaps those were 1.3%, 7% and 27%, the last mostly in a few cases. Cross-sections typically moved under twofold, but at worst by over 10⁵ (in Ge). By the later, fuller set of those repeats, about one in nine distances between the minima, and one in seven Huang–Rhys factors, moved by 10% or more. Searching 26 crossings in all coordinates changed their barriers by about 20% of their mean, and lowered 5 by over 0.1 eV. In a small cell, VASP's HSE06 repeated 172 sums of the two relaxation energies to 0.3% of their mean in the wider gaps, and to 0.5% in the narrower. In one more it ended in another electronic state, and was 55% higher. A barrier that rests on an extended curve is rough. Searching 47 defects again, with three times the random moves, found a state that was over 0.1 eV lower at 5 of their 154 stable charges (3%), all in oxides.", "definitions": "Q is the mass-weighted distance along the straight line from the higher charge's minimum (x = 0) to the lower's (x = 1). A charge's relaxation energy is its energy at the other's structure above its own minimum. Its phonon energy is from the cell's curvature along Q about that minimum, and its Huang–Rhys factor counts the phonons in its relaxation. A barrier on the curves is the least classical energy at which the two states meet, with the carrier at its band's edge. Tunnelling or a crossing off the line can make a real activation energy far lower, and a repulsive centre's field adds to it. Marcus's is (released − λ)²/4λ, for the mean relaxation energy λ, where the two are within twofold. A capture is inverted if it releases more than the final charge's relaxation energy. Light's energies are vertical ones, between the level and that band's edge. They're given where they lie in the gap and both charges keep the carrier on the defect, and don't show that it glows. A width is at half height, for a Gaussian. It takes one vibration along the line for all those in the cell, and so is narrower than they would give wherever soft and stiff ones both take part. A cross-section is for direct capture by many phonons alone, into one final structure, and is the coefficient over √(3kT/m), with the density-of-states mass. It leaves out capture through excited or hydrogen-like states, other vibrations, Auger capture and light, so a real one can be far larger. The carrier is taken to be in its band, though many oxides trap holes by themselves. A host's atom between the sites, with an empty site beside it, has sometimes just swung aside by about 1 Å, with its bonds whole. A small v is a vacancy.", "notes_with_values_in_HSE06_unless_they_name_another_method": ["In this host HSE06 traps a hole with no defect, about 0.11 eV from its band's edge. So a defect binds one only by as much as its level is deeper than that.", "Some of these results are doubtful; see the notes after them."], "band_gap_eV": {"HSE06": 5.72, "DD-r²SCAN": 6.58, "HISS": 6.58, "r²SCAN": 4.59}, "level_above_valence_band_eV": {"HSE06": 3.56, "DD-r²SCAN": 4.13, "HISS": 4.31, "r²SCAN": 2.77}, "distance_between_the_minima_u½Å": {"HSE06": 2.27, "DD-r²SCAN": 2.28, "HISS": 2.24, "r²SCAN": 2.27}, "longest_move_of_an_atom_Å": {"HSE06": 0.1, "DD-r²SCAN": 0.1, "HISS": 0.09, "r²SCAN": 0.1}, "part_of_each_relaxation_energy_from_ions_beyond_the_cell_eV": 0.28, "states": [{"charge": 2, "net_spin_μB": 2, "structure_in_HSE06": "One Mo lies between the sites, with 6 O at 2.05 to 2.37 Å and 2 Hf at 2.57 Å.", "relaxation_energy_eV": {"HSE06": 0.9, "DD-r²SCAN": 0.93, "HISS": 0.96, "r²SCAN": 0.85}, "phonon_energy_meV": {"HSE06": 32, "DD-r²SCAN": 32, "HISS": 34, "r²SCAN": 30}, "Huang_Rhys_factor": {"HSE06": 23.0, "DD-r²SCAN": 23.0, "HISS": 23.0, "r²SCAN": 22.0}}, {"charge": 1, "net_spin_μB": 1, "structure_in_HSE06": "One Mo lies between the sites, with 6 O at 2.10 to 2.42 Å and 2 Hf at 2.55 Å.", "relaxation_energy_eV": {"HSE06": 0.88, "DD-r²SCAN": 0.91, "HISS": 0.94, "r²SCAN": 0.83}, "phonon_energy_meV": {"HSE06": 31, "DD-r²SCAN": 32, "HISS": 33, "r²SCAN": 30}, "Huang_Rhys_factor": {"HSE06": 22.0, "DD-r²SCAN": 23.0, "HISS": 23.0, "r²SCAN": 22.0}}], "electron_capture": {"reaction": "Mo_i(+2) + e⁻ → Mo_i(+1)", "centre": "attractive", "energy_released_eV": {"HSE06": 2.16, "DD-r²SCAN": 2.45, "HISS": 2.26, "r²SCAN": 1.82}, "barrier_rests_on_an_extended_curve_in": "r²SCAN", "Marcus's_barrier_eV": {"HSE06": 0.46, "DD-r²SCAN": 0.63, "HISS": 0.46, "r²SCAN": 0.29}, "emitted_light_eV": {"HSE06": 1.28, "DD-r²SCAN": 1.54, "HISS": 1.33, "r²SCAN": 0.99}, "its_width_at_0_K_eV": {"HSE06": 0.48, "DD-r²SCAN": 0.49, "HISS": 0.5, "r²SCAN": 0.47}, "absorbed_light_that_frees_the_carrier_eV": {"HSE06": 3.06, "DD-r²SCAN": 3.38, "HISS": 3.22, "r²SCAN": 2.67}, "doubts_on_the_cross_section": "The coupling along the line is very weak, as it is where symmetry forbids it, so other vibrations, or a band just past the edge, may carry the capture. With the coupling at Mo_i(+2) instead, HSE06 gives 3.3e-23 cm². An attractive centre often captures much faster through its hydrogen-like states.", "direct_multiphonon_cross_section_at_300_K_cm²": {"HSE06": 2.8e-21, "DD-r²SCAN": 6.9e-23, "HISS": 2.4e-21, "r²SCAN": 1.1e-19}, "its_range_among_the_hybrids_in_decades": 1.6, "in_HSE06": {"coupling_eV_per_u½Å": 0.0006, "coupling_taken_at": "Mo_i(+1)", "Sommerfeld_factor_at_300_K": 21.0, "coefficient_at_300_K_cm³_per_s": 2.7e-14, "cross_section_cm²": {"150 K": 9.8e-22, "450 K": 1.1e-20}, "its_activation_energy_near_300_K_eV": 0.07}}, "hole_capture": {"reaction": "Mo_i(+1) + h⁺ → Mo_i(+2)", "centre": "repulsive", "energy_released_eV": {"HSE06": 3.56, "DD-r²SCAN": 4.13, "HISS": 4.31, "r²SCAN": 2.77}, "barrier_on_the_curves_eV": {"DD-r²SCAN": "over 2.5", "HISS": "over 2.5"}, "Marcus's_barrier_eV": {"HSE06": 2.01, "DD-r²SCAN": "over 2.5", "HISS": "over 2.5", "r²SCAN": 1.1}, "emitted_light_eV": {"HSE06": 2.66, "DD-r²SCAN": 3.2, "HISS": 3.36, "r²SCAN": 1.91}, "its_width_at_0_K_eV": {"HSE06": 0.49, "DD-r²SCAN": 0.5, "HISS": 0.51, "r²SCAN": 0.48}, "absorbed_light_that_frees_the_carrier_eV": {"HSE06": 4.44, "DD-r²SCAN": 5.04, "HISS": 5.25, "r²SCAN": 3.59}, "doubts_on_the_cross_section": "In HSE06 the capture releases over three times its relaxation energy, where one vibration gives far too little, and other routes usually take over.", "direct_multiphonon_cross_section_at_300_K_cm²": {"HSE06": "under 1e-24", "DD-r²SCAN": "under 1e-24", "HISS": "under 1e-24", "r²SCAN": "under 1e-24"}, "in_HSE06": {"coupling_eV_per_u½Å": 0.0052, "coupling_taken_at": "Mo_i(+2)", "Sommerfeld_factor_at_300_K": 0.0014}}, "agreement_between_methods": {"the_level_lies": {"in the gap's upper half": "HSE06, DD-r²SCAN, HISS and r²SCAN"}, "the_lower_barrier_on_the_curves_is": {"the electron's": "HSE06, DD-r²SCAN, HISS and r²SCAN"}, "the_electron's_capture_is": {"inverted": "HSE06, DD-r²SCAN, HISS and r²SCAN"}, "the_hole's_capture_is": {"inverted": "HSE06, DD-r²SCAN, HISS and r²SCAN"}, "range_of_λ_among_the_hybrids_as_percent_of_its_mean": 6}, "atoms_in_HSE06": {"orbital_that_takes_the_carrier": "By Löwdin's projections at x = 0.5 and one k-point, which can make like atoms differ, it has 65% on Mo1 (mostly d), 6% on Hf3 (mostly d) and 6% on Hf4 (mostly d), and 1% on the half of the atoms that is furthest from the defect.", "bonds_and_near_distances_that_change_most_Å_from_+2_to_+1": ["Hf3–O8 2.072 → 2.141", "Hf4–O7 2.072 → 2.141", "Hf5–O5 2.435 → 2.369", "Hf6–O6 2.434 → 2.369", "O2–Mo1 2.048 → 2.102", "O1–Mo1 2.048 → 2.102"], "columns": "atom | place at x = 0, in Å from the defect's middle | move to x = 1, in Å | moments at x = 0 and 1, in μB | Bader charges likewise", "nearest_atoms": ["Mo1 | 0.00 0.00 0.00 | 0.00 0.00 0.00 | 1.50 0.82 | 1.44 1.04", "O1 | -0.01 0.90 -1.84 | 0.07 0.03 -0.04 | 0.08 0.04 | -1.35 -1.36", "O2 | 0.01 -0.90 1.84 | -0.07 -0.03 0.04 | 0.08 0.04 | -1.35 -1.36", "O3 | 0.57 -1.79 -0.90 | 0.01 -0.03 -0.04 | 0.05 0.02 | -1.35 -1.35", "O4 | -0.56 1.79 0.90 | -0.01 0.03 0.04 | 0.05 0.02 | -1.35 -1.35", "O5 | -2.07 -1.15 0.08 | -0.04 -0.03 0.01 | 0.01 0.00 | -1.40 -1.41", "O6 | 2.07 1.15 -0.08 | 0.04 0.03 -0.01 | 0.01 0.01 | -1.40 -1.41", "Hf1 | 1.87 -0.25 -1.74 | -0.01 0.00 0.02 | 0.01 0.00 | 2.62 2.61", "Hf2 | -1.87 0.25 1.74 | 0.01 0.00 -0.02 | 0.01 0.00 | 2.62 2.61", "Hf3 | -1.29 2.48 -1.08 | 0.03 -0.08 0.04 | 0.04 0.01 | 2.75 2.70", "Hf4 | 1.29 -2.48 1.08 | -0.03 0.08 -0.04 | 0.04 0.01 | 2.75 2.70", "Hf5 | -3.90 -2.39 1.10 | 0.01 0.01 -0.01 | 0.00 0.00 | 2.77 2.77", "Hf6 | 3.90 2.39 -1.10 | -0.01 -0.01 0.01 | 0.00 0.00 | 2.77 2.77", "O7 | 1.90 -3.86 2.50 | 0.00 0.03 -0.01 | 0.00 0.00 | -1.40 -1.40", "O8 | -1.90 3.86 -2.50 | 0.00 -0.03 0.01 | 0.00 0.00 | -1.40 -1.40"]}, "curves_in_HSE06": {"columns": "x | Q in u½Å | the cell's energy in eV above its own minimum, of Mo_i(+2) | of Mo_i(+1). Brackets mark a point that the curve leaves out, as one charge's electrons are changing their state there or before it, and a dash one that wasn't obtained.", "points": ["-2.04 | -4.64 | 2.600 | –", "-1.50 | -3.41 | 1.400 | (3.283)", "-0.98 | -2.23 | 0.601 | 2.294", "-0.48 | -1.08 | 0.141 | 1.285", "0.00 | 0.00 | 0.000 | 0.595", "0.25 | 0.57 | 0.039 | 0.336", "0.50 | 1.14 | 0.154 | 0.150", "0.75 | 1.70 | 0.346 | 0.037", "1.00 | 2.27 | 0.615 | 0.000", "1.48 | 3.37 | 1.347 | 0.141", "1.99 | 4.53 | 2.426 | 0.601", "2.52 | 5.72 | 3.837 | 1.401", "3.06 | 6.96 | 5.644 | 2.601"]}, "host_crystal": {"primitive_cell_Å": ["5.1136 0.0000 -0.0068", "0.0000 5.1816 0.0000", "-0.8647 0.0000 5.2237"], "supercell_matrix": [[-1, 2, -1], [1, 2, 1], [2, -1, -1]], "nearest_image_Å": 12.4, "means_over_directions_in_r²SCAN": {"optical_permittivity": 4.55, "static_permittivity": 17.6, "mean_longitudinal_optical_phonon_meV": 83}, "masses_of_one_band_and_valley_in_HSE06": {"electron": {"density_of_states": 1.6, "harmonic_mean": 1.3}, "hole": {"density_of_states": 3.1, "harmonic_mean": 2.7}}}, "notes_on_the_results": {"notes_with_values_in_HSE06_unless_they_name_another_method": ["This Mo_i(+1) lies 0.03 eV above the lowest that was found at that charge. The level between the two charges' lowest states is at 3.53 eV from the valence band's edge."]}, "run_times": ["HSE06 relaxation and search for lower electronic states in our DFT code, 3 runs (145 atoms): 30 to 67 s each on one H200.", "HSE06 in our DFT code: both charges' relaxations, the points of both curves, and the searches for lower electronic states (145 atoms): 343 s on one H200.", "HSE06 relaxation of the perfect supercell, and band edges in the primitive cell, in our DFT code (144 atoms): 19 s on one H200.", "HSE06 electron–phonon couplings with the band edges in our DFT code (145 atoms): 205 s on one H200.", "DD-r²SCAN in our DFT code: both charges' relaxations, the points of both curves, and the searches for lower electronic states (145 atoms): 413 s on one H200.", "DD-r²SCAN relaxation of the perfect supercell, and band edges in the primitive cell, in our DFT code (144 atoms): 17 s on one H200.", "HISS in our DFT code: both charges' relaxations, the points of both curves, and the searches for lower electronic states (145 atoms): 419 s on one H200.", "HISS relaxation of the perfect supercell, and band edges in the primitive cell, in our DFT code (144 atoms): 49 s on one H200.", "r²SCAN in our DFT code: both charges' relaxations, the points of both curves, and the searches for lower electronic states (145 atoms): 1,325 s on 32 vCPUs (AMD EPYC).", "r²SCAN relaxation of the perfect supercell, and band edges in the primitive cell, in our DFT code (144 atoms): 20 s on 32 vCPUs (AMD EPYC)."]}